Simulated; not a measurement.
{"formula": "MgMnNi2", "space_group": "P4/mmm", "property": "relaxed structure and formation energy", "method": {"name": "r²SCAN", "program": "dft", "known_error": "On magnetic metals in our tests, it missed measured formation enthalpies by 0.08 eV per atom and volumes by 2% on average. Its competing phases and elements may have used any of our builds. Put on one zero, their energies agreed within 0.13 meV per atom in nine of ten, but about one magnetic run in fifty ended in another state."}, "notes": ["A learned potential took the relaxation's first steps, and DFT finished it. No distortion of lower symmetry was looked for, except any that an order of spins or orbitals brings, so the crystal may be unstable against one.", "The hull is built from a list of measured and predicted phases of these elements, in the same method. Most of those were relaxed by a learned potential and then loosely by DFT, which in a few left the potential's cell as it was.", "In our tests the cohesive energies of 22 transition metals missed by 0.4 eV per atom on average, and a compound carries its elements' errors in proportion.", "The states at the Fermi level are averaged over about 0.1 eV.", "The formation energy is relative to hcp Mg, antiferromagnetic δ-Mn (lower in r²SCAN than its usual form) and ferromagnetic fcc Ni.", "r²SCAN can give a metal moments that are too large, or that the real one lacks, and can choose the wrong order."], "structure": {"cell": {"a": 2.958, "c": 5.963}, "sites": [["Mg", "1a", 0, 0, 0], ["Mn", "1b", 0, 0, 0.5], ["Ni", "2h", 0.5, 0.5, 0.2695]], "relaxed_in": "r²SCAN", "before_relaxation": {"source": "a calculated one from the Alexandria database", "space_group": "P4/mmm", "cell": {"a": 2.937, "c": 6.111}, "sites": [["Mg", "1a", 0, 0, 0], ["Mn", "1b", 0, 0, 0.5], ["Ni", "2h", 0.5, 0.5, 0.2736]]}}, "values": {"formation_energy_eV_per_atom": -0.201, "energy_above_hull_meV_per_atom": 21, "cohesive_energy_eV_per_atom": 3.76, "band_gap_eV": 0.0, "states_at_fermi_level_per_eV_per_atom": 0.25, "unenhanced_sommerfeld_coefficient_mJ_per_K2_per_mol_of_atoms": 0.58, "density_g_per_cm3": 6.26, "volume_Å3_per_atom": 13.05, "magnetic_order": "ferromagnetic", "kind_of_order_is_decided_in_this_method": true, "net_moment_μB_per_formula_unit": 5.02, "dimensions_of_bonding": 3, "is_polar": false, "nearest_neighbours_Å": {"Mn–Ni": 2.5, "Mg–Ni": 2.64}, "neighbours": {"Mg": "8 Ni at 2.64 Å, 4 Mg at 2.96 Å and 2 Mn at 2.98 Å", "Mn": "8 Ni at 2.50 Å, 4 Mn at 2.96 Å and 2 Mg at 2.98 Å", "Ni": "4 Mn at 2.50 Å, 4 Mg at 2.64 Å and 5 Ni (1 at 2.75 and 4 at 2.96 Å)"}, "lowest_mixture_of_other_formulas": [{"formula": "Mg2MnNi3", "space_group": "P6_3/mmc", "share_of_atoms": 0.75, "formation_energy_eV_per_atom": -0.198, "structure_is_by_analogy": true}, {"formula": "MnNi", "space_group": "Pm-3m", "share_of_atoms": 0.25, "formation_energy_eV_per_atom": -0.292, "structure_is_from": "the Materials Project"}], "energy_above_that_mixture_meV_per_atom": 21}, "notes_on_the_results": {"notes": ["Another structure of this formula, one built by analogy with a form of MnNi₂Zn, in space group Fm-3m, lies 3 meV per atom below the crystal, which counts as a tie, and its volume is about 2% smaller."]}, "run_times": {"relaxation_and_ground_state": ["The learned potential PET-OMat, first guess at the structure, which DFT may not use (4 atoms): 8 s on 4 vCPUs (AMD EPYC).", "r²SCAN single point, 12 runs (spin-polarised): from 9 s (4 atoms, 192 k-points) to 22 s (8 atoms, 400 k-points, light settings) on 4 vCPUs, summing to 3.0 min.", "r²SCAN single point, 3 runs (16 atoms, spin-polarised): from 13 s (250 k-points, light settings) to 39 s (968 k-points) on 16 vCPUs (Intel Xeon), summing to 78 s.", "r²SCAN relaxation (4 atoms, 810 k-points, spin-polarised, 6 steps): 19 s on 4 vCPUs (Intel Xeon).", "r²SCAN relaxation, 5 runs (spin-polarised): from 9 s (8 atoms, 392 k-points, 5 steps) to 22 s (4 atoms, 3,872 k-points, 6 steps) on 16 vCPUs (Intel Xeon), summing to 73 s.", "r²SCAN single point with band energies (4 atoms, 3,872 k-points, bands at 364 k-points, spin-polarised): 17 s on 16 vCPUs (Intel Xeon).", "Together these used 59 vCPU-minutes."]}}